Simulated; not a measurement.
{"formula": "In2O(PO4)", "space_group": "P-1", "property": "point defect", "of": {"defect": "Cl on O's site", "site": ["O", "2i", 0.2559, 0.9865, 0.0359]}, "method": {"name": "r²SCAN supercell at one k-point, searched from several starting structures in PBEsol, relaxed in VASP, given its energies by single points in our DFT code, corrected for its size, and set against HSE06's band edges", "program": "VASP 6.6.1 for the supercells' structures, with our DFT code for their energies, our DFT code for the band edges and the permittivity, and pydefect 0.10.1 for the correction", "known_error": "Twenty donors' levels were 0.15 eV from measured ones on average, but the seven deeper than 0.1 eV were 0.4 off and the worst 1.4; formation energies were 0.5 eV off for Schottky and Frenkel pairs, nearly all in halides, and a like calculation of neutral oxygen vacancies was 0.8 eV off. All those tests but the oxygen vacancies' had VASP's energies for the supercells, and not our DFT code's. The cells weren't relaxed again in our DFT code, which would usually change the energies only slightly."}, "notes": ["The remaining notes are on the crystal's structure and ground state.", "The gap in r²SCAN is typically 20 to 30% too narrow, by our tests."], "caution": "Some of these results are doubtful; see the notes after them.", "values": {"host_band_gap_eV": 3.35, "stable_charges": [1, 0], "further_charges_may_be_stable": true, "transition_levels": [{"charges": "+1/0", "above_valence_band_eV": null, "below_conduction_band_eV": null}], "formation_energy_with_fermi_level_at_valence_band_top_eV": {"+1": -0.8, "0": null}, "formation_energy_with_fermi_level_in_mid_gap_eV": 0.87, "growth_for_these_energies": {"favours_the_defect": "most", "chemical_potentials_from_elements_at_0_K_eV": {"Cl": -1.84, "O": -3.12}, "in_equilibrium_with": ["solid In₃(PO₄)₂ from the Materials Project", "solid InPO₄ from the Materials Project", "solid In₇Cl₉ from the Materials Project"]}, "unpaired_electrons": {"+1": 0, "0": 1}}, "structure": {"cell": {"a": 5.259, "b": 6.368, "c": 6.832, "alpha": 107.64, "beta": 109.26, "gamma": 95.76}, "sites": [["In", "2i", 0.0693, 0.2878, 0.0127], ["In", "2i", 0.3332, 0.8689, 0.7297], ["P", "2i", 0.334, 0.3195, 0.6042], ["O", "2i", 0.1014, 0.3064, 0.3896], ["O", "2i", 0.2085, 0.1752, 0.7112], ["O", "2i", 0.2559, 0.9865, 0.0359], ["O", "2i", 0.4216, 0.7674, 0.4375], ["O", "2i", 0.4434, 0.5639, 0.7749]], "relaxed_in": "r²SCAN", "starting_structure": "a measured one from the Crystallography Open Database"}, "ground_state": {"method": "r²SCAN", "program": "our DFT code", "energy_above_hull_meV_per_atom": 0, "magnetic_order": "none"}, "notes_on_the_results": {"notes": ["Charges from +1 to −1 were calculated, in a supercell of 80 atoms whose images lie 10.5 Å apart. There, at one mean-value k-point, away from Γ, VASP relaxed twelve defect structures with PBEsol, and then, with r²SCAN, the best at each charge that the defect held. A relaxation stops, often at its first step in the second functional, once it is predicted to gain under 4 meV more in the first or 8 meV in the second, and that gain is counted. One that runs out of steps may have up to 50 meV left. The size correction (after Kumagai and Oba) uses a static permittivity of 11.3 to 13.2 by axis. Of three sites it is on the one that is lowest at a charge of +1, by 1.37 and 1.75 eV in PBEsol. Its other charges were started only there, and on another site its levels may differ. Of the five sites that O has, only three were calculated.", "Aligned by the mean electrostatic potential, HSE06's valence-band top lies 0.39 eV below r²SCAN's, and its conduction-band bottom 0.21 eV above r²SCAN's, whose gap is 2.75 eV with the supercell's settings. Unless it is said below, a deep level stays put while those edges move, so its depth changes by that edge's shift.", "The formation energies and levels are from single points in our DFT code with r²SCAN, at the same k-point, on the structures that VASP relaxed: the perfect cell's and the defect's at a charge of +1, and also as the trapped electron distorts it. The elements' energies are our DFT code's too, as the chemical potentials are. The structures, the spins, the orbitals that decide which states count and the relaxation that follows a capture are VASP's. So are r²SCAN's own gap and band edges above.", "It isn't known whether the defect can turn negative.", "At a charge of +1, it has 4 In at 2.45 to 2.78 Å and 5 O at 2.67 to 2.98 Å, where O had 4 In at 2.12 to 2.26 Å and 5 O at 2.61 to 3.05 Å, and lies 0.4 Å off the site. At a charge of 0 the defect has the localised electron. It is shared by two In that were already bonded, and hold 28% of its orbital each. Their bond lengthens from 2.78 to 2.83 Å. The first In's 2 bonds to O, of 2.16 to 2.35 Å, lengthen by between 0.08 and 0.16 Å, and its bond to Cl, of 2.78 Å, lengthens by 0.13 Å.", "The following capture's numbers are only for information, and aren't settled, since the energy of one of its two charges isn't. At a charge of 0 the defect can capture a hole from the valence-band top, which frees 2.93 eV. The atoms then move, by 3.0 amu^½ Å in mass-weighted distance, and give 0.93 eV to phonons, so the emission peaks at 2.00 eV. Of that relaxation, 0.33 eV is the correction for the cell's size, mostly for the ions' polarisation beyond it. The motion and its forces are only those within the cell. By the forces that set off that motion, the phonons' mean energy is 58 meV, and so the Huang–Rhys factor is 16. That makes the band 0.55 eV wide at half its height in the cold, and 0.61 eV at 300 K. The two states' parabolas cross 1.1 eV up, which is the classical barrier to capture without light. Any error in HSE06's gap passes into these energies.", "At a charge of −1 the extra electrons spread widely from each of the search's usual starting structures that settled in PBEsol, whose conduction band lies too low. So four distorted starting structures were relaxed again at a k-point where that band lies 0.60 eV higher. None gave a settled structure with those electrons localised in the gap. A DX centre isn't ruled out.", "At a charge of 0 the electron is loosely trapped. In our tests such ones came out up to 1.1 eV deeper than in HSE06, so that charge's energy and levels aren't settled.", "These numbers aren't settled, and are only for information. With the Fermi level at the valence-band top, the formation energy came out at 2.13 eV at a charge of 0. A localised carrier's energy is from an orbital of the distorted cell without it, and moves with its band edge from r²SCAN to HSE06. Counted from the valence-band top, the runs put the level (+1/0) at 2.93 eV.", "Cl₂ and O₂ are taken as no richer than at 1000 K and 1 bar, and all else is at 0 K. With the Fermi level less than 0.80 eV above the valence-band top its energy is below zero, so it would form until it had pushed the Fermi level back.", "Only the nearest neighbours are listed, so longer bonds may be left out. HSE06 often makes so wide a gap too narrow, by a few tenths of an eV or, in the widest, by over 2 eV, so levels may lie further from one edge or both than is given, and one just inside the true gap may be missed. The edges' error also passes into the formation energies of charged states, and of those with a shallow or localised carrier."]}, "run_times": {"this_property": ["Our DFT code, r²SCAN single point, 4 runs: from 12 s (16 atoms, 48 k-points) to 28 s (80 atoms, 1 k-point, charged cell) on 4 vCPUs, summing to 88 s.", "Our DFT code, HSE06 single point with band energies (16 atoms, 48 k-points, bands at 2 k-points): 2.2 min on 16 vCPUs (AMD EPYC).", "Our DFT code, r²SCAN single point with band energies (16 atoms, 120 k-points, bands at 4 k-points): 8 s on 16 vCPUs (AMD EPYC).", "Our DFT code, r²SCAN single point with band energies (16 atoms, 120 k-points, bands at 15 k-points): 22 s on 4 vCPUs (Intel Xeon).", "Our DFT code, r²SCAN DFPT Γ-point phonons, permittivity and Born charges with their ground state (16 atoms, 80 k-points, further k-points of its own for the field's response): 50 s on 16 vCPUs (AMD EPYC).", "pydefect, finite-size charge corrections, 19 runs: 2 to 4 s each on 4 vCPUs, summing to 50 s.", "Its runs, timed or not, include those on the perfect crystal, and any on an element, but not those behind its hull of competing phases."]}}